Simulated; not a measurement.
{"formula": "Ag2PdF8", "space_group": "C2/m", "property": "electric field gradients and quadrupole couplings", "method": {"name": "r²SCAN", "program": "dft", "known_error": "In our tests on 74 crystals, none a known magnet or with a U, 83 quadrupole couplings lay typically 10% from the measured ones, but small ones can be far off, and in four salts with nearly degenerate d orbitals Fe's Mössbauer splittings were mostly 1.6 to 3 times too large."}, "notes": ["The gradients are for atoms at rest. Vzz is the tensor's principal value of largest size. A site's number counts its element's sites in the structure's order.", "The gradients are those of the magnetic state, whose order, uneven filling of the orbitals or slight distortion can give a site a gradient or an asymmetry that the structure's symmetry forbids. Where it makes a site's atoms differ, the largest is given.", "The remaining notes are on the crystal's structure and ground state.", "r²SCAN can choose the wrong magnetic order, or give one to a crystal that really has none."], "caution": "Some of these results are doubtful; see the notes after them.", "values": {"sites": {"Ag": {"Vzz_1e21_V_per_m2": 18.6, "asymmetry": 0.1, "Vzz_axis": "towards a neighbouring F"}, "Pd": {"Vzz_1e21_V_per_m2": null}, "F1": {"Vzz_1e21_V_per_m2": 20.5, "asymmetry": 0.52}, "F2": {"Vzz_1e21_V_per_m2": 13.7, "asymmetry": 0.86}, "F3": {"Vzz_1e21_V_per_m2": 23.4, "asymmetry": 0.19}}}, "structure": {"cell": {"a": 9.01, "b": 7.105, "c": 4.659, "beta": 96.83}, "sites": [["Ag", "4i", 0.3582, 0, 0.7309], ["Pd", "2a", 0, 0, 0], ["F", "4i", 0.1259, 0, 0.6941], ["F", "4i", 0.4159, 0, 0.2476], ["F", "8j", 0.1302, 0.1877, 0.1932]], "relaxed_in": "r²SCAN", "starting_structure": "a calculated one from the Alexandria database"}, "ground_state": {"method": "r²SCAN", "program": "dft", "energy_above_hull_meV_per_atom": 37, "magnetic_order": "antiferromagnetic"}, "notes_on_the_results": {"notes": ["In 10²¹ V/m², Vzz comes out as +3.3 (asymmetry 0.30) at Pd. That isn't given as a value, since it's what is left of large parts that cancel, on which our codes have disagreed.", "By Löwdin's projections, Ag's d orbitals hold 9.34 electrons, and dxy + dx²−y² − (dxz + dyz)/2 − dz² is +0.55, with z along the axis of Vzz. These counts move charge from anions to cations, so they compare only between sites with like neighbours, and to about 0.03 electron. A positive imbalance makes Vzz more positive, but uneven p orbitals, which aren't counted, often outweigh it.", "Where the asymmetry is near 1, Vzz's sign and axis say little.", "The remaining notes are on the crystal's structure and ground state.", "Without a U, the gap in r²SCAN of a compound with moments on an open d shell can be several times too narrow."]}, "run_times": {"this_property": ["r²SCAN single point with electric field gradients (22 atoms, 144 k-points, spin-polarised): 38 s on 16 vCPUs (AMD EPYC).", "r²SCAN single point (22 atoms, 144 k-points, spin-polarised): 42 s on 16 vCPUs (AMD EPYC).", "Together these used 21 vCPU-minutes."]}}